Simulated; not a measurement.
{"formula": "TlAuZrTe3", "space_group": "P2_1/m", "property": "relaxed structure and formation energy", "method": {"name": "r²SCAN+rVV10", "program": "our DFT code"}, "notes": ["A learned potential took the relaxation's first steps, and DFT finished it. No distortion of lower symmetry was looked for, except any that an order of spins or orbitals brings, so the crystal may be unstable against one.", "The values with spin–orbit coupling rest on a further run, with no atom moved. All the others leave it out. In our tests on six compounds, our DFT code and VASP differed by 0.01 eV per atom on average in the coupling's effect on the formation energy.", "The hull is built from a list of measured and predicted phases of these elements, in the same method. Most of those were relaxed by a learned potential and then loosely by DFT, which in a few left the potential's cell as it was.", "In our tests the cohesive energies of 22 transition metals missed by 0.4 eV per atom on average, and a compound carries its elements' errors in proportion.", "Without spin–orbit coupling, which lowers free atoms of Tl, Pb, Bi and Po, the cohesive energy is too high.", "A label such as Te1 counts that element's sites, in the structure's order.", "The formation energy is relative to hcp Tl, fcc Au, ω-Zr (lower in r²SCAN+rVV10 than its usual form) and trigonal Te.", "Our list of phases has no other structure of this formula, so none was compared.", "Its two gaps alone don't show whether spin–orbit coupling has inverted the bands.", "Without spin–orbit coupling, a narrow gap in r²SCAN+rVV10 of a compound of Sb, Te, Hg or Tl can be too wide as well as too narrow.", "With spin–orbit coupling a gap in r²SCAN+rVV10 is usually too narrow, unless the bands are inverted, so it needn't be nearer the real one than the gap without."], "caution": "Some of these results are doubtful; see the notes after them.", "values": {"formation_energy_eV_per_atom": -0.65, "energy_above_hull_meV_per_atom": 0, "cohesive_energy_eV_per_atom": 3.93, "band_gap_eV": 0.35, "gap_is_direct": false, "least_direct_gap_eV": 0.44, "density_g_per_cm3": 8.25, "volume_Å3_per_atom": 29.38, "magnetic_order": "none", "formation_energy_with_spin_orbit_eV_per_atom": -0.623, "band_gap_with_spin_orbit_eV": 0.21, "least_direct_gap_with_spin_orbit_eV": 0.35, "dimensions_of_bonding": 3, "is_polar": false, "nearest_neighbours_Å": {"Au–Te": 2.72, "Zr–Te": 2.84, "Tl–Te": 3.37}, "neighbours": {"Tl": "7 Te at 3.37 to 3.69 Å [1 more Te at 4.23 Å]", "Au": "4 Te (1 at 2.72, 2 at 2.84 and 1 at 2.92 Å), 2 Au at 3.04 Å and 2 Zr at 3.14 Å [AuTe₄ tetrahedron, angles 94 to 116°]", "Zr": "6 Te at 2.84 to 3.00 Å and 2 Au at 3.14 Å [ZrTe₆ octahedron, angles 77 to 109°]", "Te1": "1 Au at 2.72 Å, 2 Zr at 2.92 Å and 2 Tl at 3.48 Å", "Te2": "3 Au (2 at 2.84 and 1 at 2.92 Å), 1 Zr at 2.84 Å and 3 Tl (2 at 3.47 and 1 at 3.69 Å)", "Te3": "3 Zr (2 at 2.97 and 1 at 3.00 Å) and 2 Tl at 3.37 Å"}, "lowest_mixture_of_other_formulas": [{"formula": "ZrTe2", "space_group": "P-3m1", "share_of_atoms": 0.375, "formation_energy_eV_per_atom": -1.057, "structure_is_from": "the Materials Project"}, {"formula": "Tl2Au4Te3", "space_group": "Pmmn", "share_of_atoms": 0.375, "formation_energy_eV_per_atom": -0.164, "structure_is_by_analogy": true}, {"formula": "Tl2ZrTe3", "space_group": "P2_1/m", "share_of_atoms": 0.25, "formation_energy_eV_per_atom": -0.715, "structure_is_by_analogy": true}], "energy_above_that_mixture_meV_per_atom": -14}, "structure": {"cell": {"a": 8.579, "b": 4.137, "c": 10.601, "beta": 110.44}, "sites": [["Tl", "2e", 0.2305, 0.25, 0.2125], ["Au", "2e", 0.4183, 0.25, 0.8922], ["Zr", "2e", 0.7924, 0.25, 0.3233], ["Te", "2e", 0.4277, 0.25, 0.6387], ["Te", "2e", 0.7733, 0.25, 0.0508], ["Te", "2e", 0.945, 0.25, 0.6249]], "relaxed_in": "r²SCAN+rVV10", "before_relaxation": {"source": "a calculated one from the Alexandria database", "space_group": "P2_1/m", "cell": {"a": 8.72, "b": 4.176, "c": 10.822, "beta": 111.1}, "sites": [["Tl", "2e", 0.2244, 0.25, 0.2153], ["Au", "2e", 0.4153, 0.25, 0.8915], ["Zr", "2e", 0.7918, 0.25, 0.3209], ["Te", "2e", 0.4252, 0.25, 0.6411], ["Te", "2e", 0.772, 0.25, 0.0517], ["Te", "2e", 0.9464, 0.25, 0.6207]]}}, "notes_on_the_results": {"notes": ["With a gap as narrow as this crystal's, r²SCAN+rVV10 can put the wrong valley lowest, as it does in Ge.", "Through its 7 Te, Tl shares faces with 2 Tl and 1 Zr, edges with 2 Tl, 3 Au and 1 Zr, and corners with 5 Au and 8 Zr. Through its 4 Te, Au shares edges with 3 Tl, 2 Au and 2 Zr, and corners with 5 Tl, 2 Au (Au–Te–Au 94°) and 1 Zr. Through its 6 Te, Zr shares a face with 1 Tl, edges with 1 Tl, 2 Au and 4 Zr, and corners with 8 Tl and 1 Au.", "The relaxed crystal is itself among the listed phases, one from Alexandria.", "No moments survive from a start with parallel spins.", "The band gap is indirect, from a point near k = (0.33, 0.02, −0.4) to a point near k = (0.17, 0, 0.17). The least direct gap lies at a point near k = (0.03, 0, 0.17). Here k is in the reciprocal axes of the conventional cell."], "on_the_method": {"known_error": "On compounds with a large volume per atom in our tests, it missed measured formation enthalpies by 0.06 eV per atom and volumes by 1.7% on average. Its competing phases and elements may have used any of our builds. Put on one zero, their energies agreed within 0.13 meV per atom in nine of ten, but about one magnetic run in fifty ended in another state."}}, "run_times": {"relaxation_and_ground_state": ["The learned potential PET-MAD, first guess at the structure, which DFT may not use (12 atoms): 10 s on 4 vCPUs (AMD EPYC).", "Our DFT code, r²SCAN+rVV10 single point, 4 runs (12 atoms): from 6 s (36 k-points, light settings) to 20 s (30 k-points, spin-polarised) on 4 vCPUs, summing to 61 s.", "Our DFT code, r²SCAN+rVV10 single point (12 atoms, 144 k-points): 14 s on 16 vCPUs (Intel Xeon).", "Our DFT code, r²SCAN+rVV10 relaxation, 2 runs (12 atoms): 17 s (120 k-points, 2 steps) and 26 s (60 k-points, 8 steps) on 16 vCPUs (Intel Xeon).", "Our DFT code, r²SCAN+rVV10 single point with band energies, 5 runs (12 atoms, 60 k-points): from 8 s (bands at 32 k-points) to 21 s (bands at 120 k-points) on 16 vCPUs (Intel Xeon), summing to 61 s.", "Our DFT code, r²SCAN+rVV10 single point with band energies (12 atoms, 60 k-points, bands at 10 k-points): 34 s on 4 vCPUs (Intel Xeon).", "Our DFT code, r²SCAN+rVV10+SOC single point with band energies, 2 runs (12 atoms, 36 k-points): 18 s (bands at 15 k-points) and 36 s (with a search for the band edges over many further k-points) on 16 vCPUs (Intel Xeon).", "Together these used 53 vCPU-minutes."]}}